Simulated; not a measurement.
{"formula": "Ag2InBSe4", "space_group": "I-4", "property": "lattice thermal conductivity", "of": {"temperature_K": 600}, "method": {"name": "the phonons' Boltzmann equation with three-phonon, four-phonon and isotope scattering, and wave-like tunnelling between branches, on forces from r²SCAN", "program": "The DFT code, phono3py 4.13 and FourPhonon 1.3, with our own scripts for the force constants", "known_error": "In our tests near 300 K, some in PBEsol, crystals that were too anharmonic for this method or had imaginary modes came out at 0.3 to 4 times the measured value."}, "notes": ["The crystal is taken as perfectly ordered, and any mixing of its elements on one kind of site, as in a solid solution, would usually lower the conductivity, and greatly if their masses differ widely.", "An element's sites are numbered in the order in which the structure lists them.", "Wavevectors q are in the reciprocal axes of the conventional cell.", "The remaining notes are on the crystal's structure and ground state.", "r²SCAN puts Cu's and Ag's filled d levels too high, so such a compound's gap is typically 0.6 to 1.1 eV too narrow, and can close."], "caution": "Some of these results are doubtful; see the notes after them.", "structure": {"cell": {"a": 5.929, "c": 10.691}, "sites": [["Ag", "2a", 0, 0, 0], ["Ag", "2c", 0, 0.5, 0.25], ["In", "2b", 0, 0, 0.5], ["B", "2d", 0, 0.5, 0.75], ["Se", "8g", 0.2073, 0.2938, 0.8573]], "relaxed_in": "r²SCAN", "starting_structure": "a calculated one, made by putting other elements into a structure from the Materials Project or the Crystallography Open Database and relaxing it with the learned potential PET-OMat"}, "values": {"conductivity_W_per_m_K": null}, "ground_state": {"method": "r²SCAN", "program": "dft", "energy_above_hull_meV_per_atom": 32, "magnetic_order": "none"}, "notes_on_the_results": {"notes": ["The conductivity isn't settled, since at 600 K the calculated widths of its phonons are on average 13.4% of their frequencies, and we trust this perturbation theory only up to 8%. Without four-phonon scattering, whose calculated rates are unsure once they are so high, the mean width would be 8.5%. The fitted force constants give no imaginary phonon.", "The solution itself came to 0.37 W/(m K), as a mean over directions. That and the figures below may be far off, and count as no values. In our tests, crystals that were too anharmonic mostly came out at 0.4 to 0.9 times their measured conductivities, but CuI at 4 times. The force constants were fitted to the forces in 178 randomly displaced supercells, with Born charges found by perturbation theory with r²SCAN.", "By direction, the solution came to 0.39 W/(m K) in the plane of a and b, and 0.32 along c.", "The heat capacity is 1.72 MJ/(m³ K). In displacements as large as classical thermal motion's, the cubic forces are 29% of the harmonic ones. The strongest bonds set that figure, which says little of a loosely held atom. Over all the modes, most of which carry little heat, the phonons' widths are on average 13.4% of their frequencies, and would be 8.5% without four-phonon scattering. Four-phonon collisions make 41% of the scattering of those that carry the heat.", "Half of the heat is carried by phonons below 35 cm⁻¹, and nine tenths below 121, in a spectrum that reaches 557 and whose widest gap runs from 242 to 506. Half is carried by free paths of over 1.3 nm, in modes that hold 2.5% of the heat capacity. Half is carried by phonons that are faster than 1.2 km/s, and half by those that live longer than 1.2 ps. These medians follow whichever modes still carry the heat, so more scattering can raise them.", "By frequency, in steps of 20 cm⁻¹ from zero, the shares of the heat are 17, 44, 16, 7, 4, 3, 1, 1, 1 and 2%, with 5% above 200. By branch, counted from the lowest at each wavevector, the first 6 carry 13, 17, 16, 8, 21 and 3%, and the other 18 together 22%.", "These are the 8 modes with the largest shares of the heat on this mesh of 1,210 wavevectors, each with its number of equivalent wavevectors, its frequency, speed and lifetime, and their joint share: branch 5 at q = (1/11, 1/11, 0), ×4, 28 cm⁻¹, 3.7 km/s, 4.0 ps, 3.8%; branch 5 at q = (1/11, 0, 1/5), ×8, 32 cm⁻¹, 3.0 km/s, 2.5 ps, 3.4%; branch 3 at q = (1/11, 0, 0), ×4, 19 cm⁻¹, 3.7 km/s, 3.2 ps, 3.4%; branch 5 at q = (1/11, 1/11, 1/5), ×8, 38 cm⁻¹, 3.1 km/s, 2.1 ps, 2.8%; branch 2 at q = (1/11, 0, 0), ×4, 9 cm⁻¹, 1.9 km/s, 8.5 ps, 2.3%; branch 3 at q = (0, 0, 1/5), ×2, 22 cm⁻¹, 3.4 km/s, 3.0 ps, 1.7%; branch 5 at q = (2/11, 0, 0), ×4, 37 cm⁻¹, 3.3 km/s, 2.5 ps, 1.6%; branch 5 at q = (2/11, 1/11, 0), ×4, 43 cm⁻¹, 3.4 km/s, 2.0 ps, 1.3%. The modes nearest Γ also stand for the longer waves that the mesh misses, so their shares, and those of the lowest frequencies, depend on the mesh. The four-phonon rates are sampled at random, so the lifetime and share of a mode that is scattered mostly that way can be far off.", "It would be 43% higher without four-phonon scattering, the same with one isotope of each element, and 1% lower by relaxation times, which treat every collision as resisting the flow. Tunnelling between modes gives 57% of it, or 0.21 W/(m K), which is left out of the shares of the heat above. Our own correction for the longest sound waves, which phono3py's mesh samples poorly, gives 4% of the conductivity. In grains of 100 nm, whose walls scatter every phonon, it is 0.36 W/(m K), or 97% as much. Of the heat in those grains, tunnelling aside, half is carried below 36 cm⁻¹ and nine tenths below 124, and the lowest three branches carry 45%. With the bulk crystal's tunnelling, the conductivity within such a grain is 0.38 W/(m K) along a, 0.38 along b and 0.32 along c. Tunnelling isn't calculated again for the mean values without four-phonon scattering, with one isotope of each element and in grains, but is held at 0.21 W/(m K).", "By the fitted force constants, the lowest optical mode at Γ is 20 cm⁻¹, moving the atoms mostly perpendicular to c, with 63% of its kinetic energy on Ag (37% on Ag2 and 26% on Ag1) and 30% on Se; and the lowest mode of the waves that double the cell, at the zone-boundary point q = (0, 0, 1), is 25 cm⁻¹, moving the atoms mostly perpendicular to c, with 68% of its kinetic energy on Ag (43% on Ag2 and 25% on Ag1) and 31% on Se. Under 40 cm⁻¹ the fit can be off by tens of cm⁻¹, and can hide a weak instability.", "At 600 K its phonons are strongly damped. Heat then also shifts their frequencies, which is left out, and can change the value by a third or more.", "A separate calculation of its harmonic spectrum, by frozen waves, found no imaginary mode at its own wavevectors."]}, "run_times": {"this_property": ["Drawing of randomly displaced supercells: 1 s on 4 vCPUs (Intel Xeon).", "r²SCAN single point, 92 runs: from 9 s (32 atoms, 12 k-points) to 21 s (40 atoms, 16 k-points) on 16 vCPUs (AMD EPYC), summing to 21 min.", "r²SCAN single point, 90 runs: from 16 s (24 atoms, 9 k-points) to 45 s (40 atoms, 6 k-points) on 4 vCPUs (AMD EPYC), summing to 39 min.", "r²SCAN DFPT permittivity and Born charges with their ground state (8 atoms, 128 k-points, 432-point k-mesh for the density and further k-points of its own for the field's response): 58 s on 16 vCPUs (AMD EPYC).", "phono3py and FourPhonon, phonon Boltzmann transport with three-phonon scattering and randomly sampled four-phonon processes, after a fit of force constants to given forces (8 atoms, 1,210 three-phonon q-points): 2.2 min on 16 vCPUs (Intel Xeon).", "Together these used 9.2 vCPU-hours."]}}